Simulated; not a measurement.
{"series": "Core levels after adsorption of TiBr4 on Ru(0001)", "what_changes": "how the surface is ended", "about": "These values are gathered from the members' own records, and the series may have further members that aren't given here. A pair of members is compared in the methods that have both. The methods disagree on it if two put it in opposite orders, each by more than any stated margin, and it's otherwise too close to tell if one is within that margin. Signs are counted likewise. A percentage is null where the mean size is within the margin. Agreement between methods doesn't show that they're right.", "quantities": [{"quantity": "Ti 2p3/2 binding energy from the Fermi level, in eV", "methods_and_checks": ["Plane-wave PAW DFT in VASP 6.6.1, as the difference of total energies with and without a core hole, corrected on a surface for the hole's periodic images. Each functional takes the same structure, which r²SCAN+rVV10 in our DFT code relaxed, mostly from a learned potential's proposal. Each element's binding energies are tied to one measured line, so the functionals' agreement on their size shows little, and it's their changes between members that test them. The runs have a frozen core, and on our test molecules r²SCAN's 2p shifts of Al, Si, P and S were on average 6 to 7% larger than all-electron PySCF's, by up to 0.6 eV, and some metals' were off by as large a share or more. A small shift whose initial- and final-state parts nearly cancel can be off by a larger one. A member with unlike atoms of an element gives the sort that its note names. Unless the quantity names an element, that atom can be of another element from one member to the next, as the one that binds comes first. Outside metals each face has its own zero, its vacuum level, so a change of binding energy between faces includes that of their potentials, and spectra wouldn't show it as it stands. Members can differ in their site and coverage, and their own records have the known errors."], "members": [{"member": "bare Ru(0001)", "note": "2p3/2 of Ti in TiBr4, bonded to 4 Br, and to 4 Ru of the surface; its own record has a doubt; its sort is unchecked against measurements. The runs have no spin, and for such a Ti cases with and without spin compare poorly.", "RPBE": 454.39, "PBEsol": 454.39}, {"member": "Ru(0001), with a quarter layer of O in hcp hollows (2×2)", "note": "2p3/2 of Ti in TiBr4, bonded to 4 Br, and to O and 2 Ru of the surface; its own record has a doubt; its sort is unchecked against measurements. The runs have no spin, and for such a Ti cases with and without spin compare poorly.", "RPBE": 455.2, "PBEsol": 455.18}]}, {"quantity": "shift from free TiBr4's Ti bonded to 4 Br, in eV", "methods_and_checks": ["Plane-wave PAW DFT in VASP 6.6.1, as the difference of total energies with and without a core hole, corrected on a surface for the hole's periodic images. Each functional takes the same structure, which r²SCAN+rVV10 in our DFT code relaxed, mostly from a learned potential's proposal. Each element's binding energies are tied to one measured line, so the functionals' agreement on their size shows little, and it's their changes between members that test them. The runs have a frozen core, and on our test molecules r²SCAN's 2p shifts of Al, Si, P and S were on average 6 to 7% larger than all-electron PySCF's, by up to 0.6 eV, and some metals' were off by as large a share or more. A small shift whose initial- and final-state parts nearly cancel can be off by a larger one. A member with unlike atoms of an element gives the sort that its note names. Unless the quantity names an element, that atom can be of another element from one member to the next, as the one that binds comes first. Outside metals each face has its own zero, its vacuum level, so a change of binding energy between faces includes that of their potentials, and spectra wouldn't show it as it stands. Members can differ in their site and coverage, and their own records have the known errors."], "members": [{"member": "bare Ru(0001)", "note": "2p3/2 of Ti in TiBr4, bonded to 4 Br, and to 4 Ru of the surface; counted from free TiBr4's Ti bonded to 4 Br; its own record has a doubt; its sort is unchecked against measurements. The runs have no spin, and for such a Ti cases with and without spin compare poorly.", "RPBE": -4.48, "PBEsol": -4.19}, {"member": "Ru(0001), with a quarter layer of O in hcp hollows (2×2)", "note": "2p3/2 of Ti in TiBr4, bonded to 4 Br, and to O and 2 Ru of the surface; counted from free TiBr4's Ti bonded to 4 Br; its own record has a doubt; its sort is unchecked against measurements. The runs have no spin, and for such a Ti cases with and without spin compare poorly.", "RPBE": -3.52, "PBEsol": -3.27}]}, {"quantity": "Br 3d5/2 binding energy from the Fermi level, in eV", "methods_and_checks": ["Plane-wave PAW DFT in VASP 6.6.1, as the difference of total energies with and without a core hole, corrected on a surface for the hole's periodic images. Each functional takes the same structure, which r²SCAN+rVV10 in our DFT code relaxed, mostly from a learned potential's proposal. Each element's binding energies are tied to one measured line, so the functionals' agreement on their size shows little, and it's their changes between members that test them. The runs have a frozen core, and on our test molecules r²SCAN's 2p shifts of Al, Si, P and S were on average 6 to 7% larger than all-electron PySCF's, by up to 0.6 eV, and some metals' were off by as large a share or more. A small shift whose initial- and final-state parts nearly cancel can be off by a larger one. A member with unlike atoms of an element gives the sort that its note names. Unless the quantity names an element, that atom can be of another element from one member to the next, as the one that binds comes first. Outside metals each face has its own zero, its vacuum level, so a change of binding energy between faces includes that of their potentials, and spectra wouldn't show it as it stands. Members can differ in their site and coverage, and their own records have the known errors."], "members": [{"member": "bare Ru(0001)", "note": "3d5/2 of Br in TiBr4, bonded to Ti, and to 3 Ru of the surface; its own record has a doubt; its sort is unchecked against measurements", "r²SCAN": 69.61, "RPBE": 69.69, "PBEsol": 69.69}, {"member": "Ru(0001), with a quarter layer of O in hcp hollows (2×2)", "note": "3d5/2 of Br in TiBr4, bonded to Ti, and to 2 Ru of the surface; the mean of 1 at 68.95 and 1 at 69.40 in r²SCAN; its own record has a doubt; its sort is unchecked against measurements", "r²SCAN": 69.18, "RPBE": 69.27, "PBEsol": 69.28}], "agreement": {"margin": 0.1, "all methods": {"on_each_member's_sign": {"agree": 2, "disagree": 0}, "on_each_pair's_order": {"agree": 1, "disagree": 0}}, "RPBE against r²SCAN": {"on_each_member's_sign": {"agree": 2, "disagree": 0}, "on_each_pair's_order": {"agree": 1, "disagree": 0}, "mean_difference": 0.085, "mean_absolute_difference_as_percent_of_the_mean_size": 0.1, "mean_absolute_difference_in_changes_between_members_as_percent_of_their_mean_size": 2.3}, "PBEsol against r²SCAN": {"on_each_member's_sign": {"agree": 2, "disagree": 0}, "on_each_pair's_order": {"agree": 1, "disagree": 0}, "mean_difference": 0.09, "mean_absolute_difference_as_percent_of_the_mean_size": 0.1, "mean_absolute_difference_in_changes_between_members_as_percent_of_their_mean_size": 4.7}}}, {"quantity": "shift from free TiBr4's Br bonded to Ti, in eV", "methods_and_checks": ["Plane-wave PAW DFT in VASP 6.6.1, as the difference of total energies with and without a core hole, corrected on a surface for the hole's periodic images. Each functional takes the same structure, which r²SCAN+rVV10 in our DFT code relaxed, mostly from a learned potential's proposal. Each element's binding energies are tied to one measured line, so the functionals' agreement on their size shows little, and it's their changes between members that test them. The runs have a frozen core, and on our test molecules r²SCAN's 2p shifts of Al, Si, P and S were on average 6 to 7% larger than all-electron PySCF's, by up to 0.6 eV, and some metals' were off by as large a share or more. A small shift whose initial- and final-state parts nearly cancel can be off by a larger one. A member with unlike atoms of an element gives the sort that its note names. Unless the quantity names an element, that atom can be of another element from one member to the next, as the one that binds comes first. Outside metals each face has its own zero, its vacuum level, so a change of binding energy between faces includes that of their potentials, and spectra wouldn't show it as it stands. Members can differ in their site and coverage, and their own records have the known errors."], "members": [{"member": "bare Ru(0001)", "note": "3d5/2 of Br in TiBr4, bonded to Ti, and to 3 Ru of the surface; counted from free TiBr4's Br bonded to Ti; its own record has a doubt; its sort is unchecked against measurements", "r²SCAN": -1.38, "RPBE": -1.4, "PBEsol": -1.18}, {"member": "Ru(0001), with a quarter layer of O in hcp hollows (2×2)", "note": "3d5/2 of Br in TiBr4, bonded to Ti, and to 2 Ru of the surface; the mean of 1 at -1.88 and 1 at -1.43 in r²SCAN; counted from free TiBr4's Br bonded to Ti; its own record has a doubt; its sort is unchecked against measurements", "r²SCAN": -1.66, "RPBE": -1.66, "PBEsol": -1.47}], "agreement": {"margin": 0.1, "all methods": {"on_each_member's_sign": {"agree": 2, "disagree": 0}, "on_each_pair's_order": {"agree": 1, "disagree": 0}}, "RPBE against r²SCAN": {"on_each_member's_sign": {"agree": 2, "disagree": 0}, "on_each_pair's_order": {"agree": 1, "disagree": 0}, "mean_difference": -0.01, "mean_absolute_difference_as_percent_of_the_mean_size": 0.7, "mean_absolute_difference_in_changes_between_members_as_percent_of_their_mean_size": 7.1}, "PBEsol against r²SCAN": {"on_each_member's_sign": {"agree": 2, "disagree": 0}, "on_each_pair's_order": {"agree": 1, "disagree": 0}, "mean_difference": 0.195, "mean_absolute_difference_as_percent_of_the_mean_size": 12.8, "mean_absolute_difference_in_changes_between_members_as_percent_of_their_mean_size": 3.6}}}, {"quantity": "shift from the substrate's own line, of a surface atom that the species has changed, in eV", "methods_and_checks": ["Plane-wave PAW DFT in VASP 6.6.1, as the difference of total energies with and without a core hole, corrected on a surface for the hole's periodic images. Each functional takes the same structure, which r²SCAN+rVV10 in our DFT code relaxed, mostly from a learned potential's proposal. Each element's binding energies are tied to one measured line, so the functionals' agreement on their size shows little, and it's their changes between members that test them. The runs have a frozen core, and on our test molecules r²SCAN's 2p shifts of Al, Si, P and S were on average 6 to 7% larger than all-electron PySCF's, by up to 0.6 eV, and some metals' were off by as large a share or more. A small shift whose initial- and final-state parts nearly cancel can be off by a larger one. A member with unlike atoms of an element gives the sort that its note names. Unless the quantity names an element, that atom can be of another element from one member to the next, as the one that binds comes first. Outside metals each face has its own zero, its vacuum level, so a change of binding energy between faces includes that of their potentials, and spectra wouldn't show it as it stands. Members can differ in their site and coverage, and their own records have the known errors."], "members": [{"member": "bare Ru(0001)", "note": "3d5/2 of surface Ru bonded to 9 Ru, and to Ti and Br of the species; its own record has a doubt; its sort is unchecked against measurements", "r²SCAN": -0.25, "RPBE": -0.24, "PBEsol": -0.23}, {"member": "Ru(0001), with a quarter layer of O in hcp hollows (2×2)", "note": "3d5/2 of surface Ru bonded to 9 Ru, and to Br and Ti of the species; its own record has a doubt; its sort is unchecked against measurements", "r²SCAN": -0.23, "RPBE": -0.21, "PBEsol": -0.2}], "agreement": {"margin": 0.1, "all methods": {"on_each_member's_sign": {"agree": 2, "disagree": 0}, "on_each_pair's_order": {"agree": 0, "disagree": 0, "too_close_to_tell": 1}}, "RPBE against r²SCAN": {"on_each_member's_sign": {"agree": 2, "disagree": 0}, "on_each_pair's_order": {"agree": 0, "disagree": 0, "too_close_to_tell": 1}, "mean_difference": 0.015, "mean_absolute_difference_as_percent_of_the_mean_size": 6.3, "mean_absolute_difference_in_changes_between_members_as_percent_of_their_mean_size": null}, "PBEsol against r²SCAN": {"on_each_member's_sign": {"agree": 2, "disagree": 0}, "on_each_pair's_order": {"agree": 0, "disagree": 0, "too_close_to_tell": 1}, "mean_difference": 0.025, "mean_absolute_difference_as_percent_of_the_mean_size": 10.4, "mean_absolute_difference_in_changes_between_members_as_percent_of_their_mean_size": null}}}]}